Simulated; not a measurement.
{"formula": "Fe2Ti3V(PO4)6", "space_group": "P1", "property": "refractive index and optical absorption", "method": {"name": "r²SCAN+U by independent particles, moved to HSE06's gap, without excitons, local fields, phonons or spin–orbit coupling", "program": "dft", "known_error": "We have no test on magnets, and in our tests on 54 other crystals with direct gaps over 1.2 eV, it missed the refractive index measured below the gap by 3% on average."}, "notes": ["HSE06 can hold up moments and open a false gap in a compound that is really a metal, as many with one d electron or a mixed valence are.", "The onsets share the error of HSE06's gap. In our tests on 44 magnetic insulators of 3d metals, HSE06 missed the measured gap, mostly an edge of absorption, by 0.7 eV on average, and was usually too wide.", "Coordinates of k are in the reciprocal axes of the conventional cell.", "The remaining notes are on the crystal's structure and ground state.", "In our tests on oxides, the gap in r²SCAN with a U missed measured ones by 0.5 eV on average, and was about as often too wide as too narrow.", "r²SCAN+U can choose the wrong magnetic order, or give one to a crystal that really has none.", "With a U, an order of the d orbitals can distort a crystal far more than it really does."], "caution": "Some of these results are doubtful; see the notes after them.", "values": {"refractive_index_at_long_wavelengths": 1.87, "electronic_permittivity": 3.5, "refractive_index_at_589_nm": 1.79, "refractive_index_at_589_nm_by_polarisation": {"at 34° from b": 1.71, "at 55° from a": 1.82, "at 56° from b": 1.84}, "birefringence_at_long_wavelengths": 0.177, "birefringence_at_589_nm": 0.129, "abbe_number": null, "onset_of_direct_absorption_at_1_per_μm_eV": 1.58, "onset_above_band_gap_eV": 0.0, "onset_of_direct_absorption_at_10_per_μm_eV": 1.6, "direct_absorption_at_589_nm_per_μm": 0, "efficiency_of_an_ideal_solar_cell_0.5_μm_thick_by_direct_absorption_percent": 16.3}, "structure": {"cell": {"a": 8.43, "b": 8.528, "c": 8.538, "alpha": 60.52, "beta": 60.88, "gamma": 60.9}, "sites": [["Fe", "1a", 0, 0, 0], ["Fe", "1a", 0.4985, 0.4993, 0.4973], ["Ti", "1a", 0.1442, 0.1462, 0.1465], ["Ti", "1a", 0.3581, 0.3591, 0.3567], ["Ti", "1a", 0.855, 0.8543, 0.8535], ["V", "1a", 0.6404, 0.6393, 0.6402], ["P", "1a", 0.0402, 0.4567, 0.7516], ["P", "1a", 0.2509, 0.9562, 0.5461], ["P", "1a", 0.4523, 0.7536, 0.037], ["P", "1a", 0.5479, 0.2503, 0.9571], ["P", "1a", 0.7513, 0.0385, 0.4547], ["P", "1a", 0.9531, 0.5451, 0.2501], ["O", "1a", 0.0078, 0.3838, 0.1806], ["O", "1a", 0.0595, 0.2628, 0.9148], ["O", "1a", 0.088, 0.9339, 0.7407], ["O", "1a", 0.108, 0.5116, 0.3146], ["O", "1a", 0.1809, 0.0089, 0.3843], ["O", "1a", 0.2363, 0.4496, 0.593], ["O", "1a", 0.2549, 0.9155, 0.0603], ["O", "1a", 0.3128, 0.112, 0.5121], ["O", "1a", 0.3859, 0.1795, 0.0088], ["O", "1a", 0.4092, 0.762, 0.5538], ["O", "1a", 0.4464, 0.594, 0.2306], ["O", "1a", 0.4869, 0.6955, 0.8805], ["O", "1a", 0.5138, 0.3115, 0.112], ["O", "1a", 0.554, 0.4096, 0.7632], ["O", "1a", 0.5927, 0.2323, 0.4464], ["O", "1a", 0.6128, 0.8257, 0.9875], ["O", "1a", 0.6926, 0.8806, 0.4883], ["O", "1a", 0.7447, 0.0881, 0.9361], ["O", "1a", 0.7569, 0.5508, 0.4071], ["O", "1a", 0.8224, 0.9881, 0.6149], ["O", "1a", 0.8843, 0.4921, 0.6873], ["O", "1a", 0.9136, 0.0628, 0.2596], ["O", "1a", 0.9348, 0.7389, 0.0863], ["O", "1a", 0.9892, 0.6165, 0.8212]], "relaxed_in": "r²SCAN+U (U = 2.5 eV on Fe, 1.4 eV on Ti and 1 eV on V)", "starting_structure": "a calculated one from the Materials Project"}, "ground_state": {"method": "r²SCAN+U", "program": "dft", "energy_above_hull_meV_per_atom": 6, "magnetic_order": "ferrimagnetic", "kind_of_order_is_decided_in_this_method": false}, "notes_on_the_results": {"notes": ["Every transition is moved up by 0.83 eV, which makes the least direct gap 1.58 eV, as in HSE06. That is also its band gap.", "The transition across r²SCAN+U's least direct gap, at the zone-boundary point k = (0.5, 0.5, 0.5), is weak: its Kane energy 2|p|²/m is 0.06 eV, as a mean over polarisations. No transition at that point up to 3.0 eV higher has a mean Kane energy of 1 eV. But absorption is strong just above that gap, so the transition across the least direct gap doesn't describe the edge.", "The polarisations' onsets lie close together: their spread, from where one reaches 1 per μm to where all do, is 0.07 eV.", "Up to 9 eV, the mean ε₂, smoothed by 0.1 eV, has 5 peaks, of which the lowest in energy and the most prominent are 0.48 at 2.8 eV, 2.6 at 5.0 eV, 2.0 at 6.8 eV and 2.3 at 8.1 eV.", "The mean index rises by 0.2126 from 656 to 486 nm, for an Abbe number of 3.7, which doesn't count, since the crystal absorbs at or near those wavelengths.", "Sunlight (AM1.5G) offers 26.0 mA/cm² above the band gap of 1.58 eV, of which a film 500 nm thick on a mirror, with no reflection at its front, absorbs 13.9. With only the radiative loss of a perfect absorber with that gap, a film's efficiency would be 16.3%. That is as uncertain as the absorption near the edge.", "The shift exceeds the gap that it corrects, so the strength of the absorption near the edge is uncertain. Where that absorption is strong, the index is uncertain too, even at long wavelengths. In a magnet one shift for all transitions is crude, and those within an ion's own shell, which colour many such crystals, are missing.", "The remaining notes are on the crystal's structure and ground state.", "The crystal's relaxation began in space group R3 with 36 atoms in the primitive cell, and didn't keep that symmetry.", "The magnetic order is undecided, since the lowest states are too close to rank with confidence."]}, "run_times": {"this_property": ["HSE06 single point with band energies (36 atoms, 3×3×3 k-mesh, bands at 9 k-points, spin-polarised): 2.6 min on 32 vCPUs (AMD EPYC).", "r²SCAN+U single point with independent-particle optics (36 atoms, 144 k-points, 72-point k-mesh for the optics, 259 bands, k·p interpolation between the k-points, spin-polarised): 5.3 min on 16 vCPUs (AMD EPYC).", "r²SCAN+U single point with independent-particle optics (36 atoms, 144 k-points, 1 k-point for the optics, 75 empty bands, spin-polarised): 12 min on 16 vCPUs (AMD EPYC).", "Together these used 6.1 vCPU-hours."]}}